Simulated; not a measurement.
{"series": "The residual resistivity of Rh (fcc) with Br on sites of Rh", "what_changes": "their number", "about": "These values are gathered from the members' own records, and the series may have further members that aren't given here. A pair of members is compared in the methods that have both. The methods disagree on it if two put it in opposite orders, each by more than any stated margin, and it's otherwise too close to tell if one is within that margin. Signs are counted likewise. A percentage is null where the mean size is within the margin. Agreement between methods doesn't show that they're right.", "quantities": [{"quantity": "the residual resistivity, in µΩ·cm", "methods_and_checks": ["The Kubo–Greenwood formula on plane-wave DFT in VASP, with our own extrapolation from an added scattering rate η to none, in three random supercells of about 200 sites, with their atoms at rest after relaxations by a learned potential and then PBEsol. The cells' scatter leaves a value unsure by several per cent or more, in all the methods alike, so close members' order is unsure. We didn't calculate whether a crystal would hold so much disorder. We compared about 680 of our results with about 3 defects for each 100 sites, in PBEsol, with the dilute limit by another method and program, which they needn't match exactly. In hosts with ample carriers, about 530 defects with no spin gave a median of 0.99 times that limit, with four fifths between 0.78 and 1.22 times, and all between 0.3 and 2.5. Another 70 weak scatterers, whose limit is under 5 µΩ·cm, gave 0.8 to 2.3 times, and 34 that were run with spin 0.2 to 1.9. In semimetals and other hosts with few carriers, 46 gave 0.1 to 3.3 times. That leaves out the cases that we call unresolved and ten whose guests lay in another place, and no larger amount was compared. The functionals share these errors, so their spread is no bound on them. This method narrowly passed its lab check on crystals. r²SCAN (or PBEsol, for three with moments) was off by a factor of 1.32 on average, where our limit for passing is 1.35, against the measured residual resistivities of 21 crystals with 2 to 26% of vacancies or solutes. It gave 0.6 to 1.3 times the measured value, but 3.5 times for one nitride whose perfect crystal is unstable. It put in the right order all ten pairs that differ only in amount, and whose measured values differ by over 20%. None had interstitials or exchanged atoms, and none was of NiAl, TiN, Ru, Mo, Rh or Ir."], "members": [{"member": "2.9 for each 100 of all its sites", "r²SCAN": 11.9, "PBEsol": 12.0, "LDA": 12.0}, {"member": "5.8 for each 100 of all its sites", "r²SCAN": 23.3, "PBEsol": 23.0, "LDA": 22.9}], "agreement": {"margin": 2.0, "all methods": {"on_each_member's_sign": {"agree": 2, "disagree": 0}, "on_each_pair's_order": {"agree": 1, "disagree": 0}}, "PBEsol against r²SCAN": {"on_each_member's_sign": {"agree": 2, "disagree": 0}, "on_each_pair's_order": {"agree": 1, "disagree": 0}, "mean_difference": -0.1, "mean_absolute_difference_as_percent_of_the_mean_size": 1.1, "mean_absolute_difference_in_changes_between_members_as_percent_of_their_mean_size": 3.5}, "LDA against r²SCAN": {"on_each_member's_sign": {"agree": 2, "disagree": 0}, "on_each_pair's_order": {"agree": 1, "disagree": 0}, "mean_difference": -0.15, "mean_absolute_difference_as_percent_of_the_mean_size": 1.4, "mean_absolute_difference_in_changes_between_members_as_percent_of_their_mean_size": 4.4}}}]}